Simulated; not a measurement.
{"formula": "Ba2Pt4AuSn3", "space_group": "P-4m2", "property": "Mössbauer parameters", "of": {"nucleus": "119Sn"}, "method": {"name": "r²SCAN", "program": "dft", "known_error": "In our tests its isomer shifts missed 27 measured ones by 0.12 mm/s on average, and its splittings were typically a quarter off, and too large for tin(II)."}, "notes": ["The parameters are for atoms at rest. Velocities are for the γ ray of 23.87 keV. The splitting has the sign of eQVzz, for the excited level's tabulated quadrupole moment Q of −132 mb (Stone, IAEA, INDC(NDS)-0833, 2021). A site's number counts its element's sites in the structure's order.", "The isomer shift is against CaSnO₃ or SnO₂, from the density at the nucleus by a straight line that is fitted to the measured shifts of 27 sites. How well it ranks similar crystals hasn't been tested.", "Spin–orbit coupling is left out, which can move the gradients at and beside Pt, Au and Sn. In our tests it moved some heavy elements' by next to nothing, and Bi's in Bi₂Se₃ by over half."], "values": {"sites": {"Sn1": {"isomer_shift_mm_per_s": 2.04, "quadrupole_splitting_mm_per_s": 0.85, "Vzz_1e21_V_per_m2": -10.2, "asymmetry": 0, "Vzz_axis": "along c"}, "Sn2": {"isomer_shift_mm_per_s": 1.71, "quadrupole_splitting_mm_per_s": 0.41, "Vzz_1e21_V_per_m2": -4.85, "asymmetry": 0.29, "Vzz_axis": "along c (towards a neighbouring Pt)"}}, "mean_isomer_shift_mm_per_s": 1.82}, "structure": {"cell": {"a": 4.754, "c": 10.607}, "sites": [["Ba", "2g", 0, 0.5, 0.2539], ["Pt", "1a", 0, 0, 0], ["Pt", "1b", 0.5, 0.5, 0], ["Pt", "2g", 0, 0.5, 0.6311], ["Au", "1c", 0.5, 0.5, 0.5], ["Sn", "1d", 0, 0, 0.5], ["Sn", "2g", 0, 0.5, 0.8815]], "relaxed_in": "r²SCAN", "starting_structure": "a calculated one from the Alexandria database"}, "ground_state": {"method": "r²SCAN", "program": "dft", "energy_above_hull_meV_per_atom": 41, "magnetic_order": "none"}, "notes_on_the_results": {"notes": ["By Löwdin's projections, Sn1's valence shell holds 1.47 s and 2.70 p electrons, of which the p orbital along the axis of Vzz holds 0.94 electrons, and the two across it 0.88 each on average; Sn2's valence shell holds 1.40 s and 2.71 p electrons, of which the p orbital along the axis of Vzz holds 0.93 electrons, and the two across it 0.89 each on average. These counts move charge from anions to cations, so they compare only between sites with like neighbours, and to about 0.03 electron. In our tests an imbalance of under 0.2 electron followed the gradient poorly. In a few test crystals an s electron was worth about +3.6 mm/s of shift, and a p electron −0.4."]}, "run_times": {"this_property": ["r²SCAN single point with electric field gradients (10 atoms, 1,620 k-points): 25 s on 16 vCPUs (AMD EPYC).", "r²SCAN single point with electric field gradients (10 atoms, 768 k-points): 60 s on 4 vCPUs (AMD EPYC).", "r²SCAN single point (10 atoms, 384 k-points): 50 s on 4 vCPUs (AMD EPYC).", "Together these used 14 vCPU-minutes."]}}